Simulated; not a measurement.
{"material": "rutile TiO₂, as a (101) film strained 50% of the way to the lattice of RuO₂", "wanted": "its permittivity, soft modes and gap, as a capacitor's dielectric", "series": ["rutile TiO₂, as a (hkl) film strained 50% of the way to the lattice of RuO₂: the film's plane changes", "rutile TiO₂, as a (101) film strained towards the lattice of RuO₂: the share of the misfit changes", "rutile TiO₂, as a (101) film strained 50% of the way to the lattice of an electrode: the electrode changes"], "method": "Plane-wave PAW DFT in VASP 6.6.1 (a patched build, r10), at 0 K and without spin, in a neutral periodic cell, Ti₈O₁₆. It has a cutoff of 600 eV, mostly the GW potentials, a correction for Pulay stress, and 16 k-points, moved a quarter of a step off Γ. The learned potential PET-MAD searched for distortions from 33 shaken starts, and PBEsol relaxed its lowest minimum. Each functional relaxed the atoms and the lattice itself, and went on downhill wherever a vibration at Γ was unstable, alone or with a strain, whose stiffness was taken from the learned potential. So only distortions with this cell's period were tried. The film is a bulk cell with no surfaces, which can stretch and shear out of its plane. Its strain is counted from the stress-free cell's lattice in the same functional, made tetragonal at its own volume, and is positive in tension. The electrode gives only its lattice, which is relaxed in that functional without spin. The misfit is between the two crystals' lattices, each averaged to its ideal phase's symmetry. Force constants are by central differences: along all 69 directions in PBEsol, and along the soft and polar ones (14 in r²SCAN+rVV10 and 14 in the LDA) in the others, with PBEsol's between the rest. Optical permittivities and Born charges are by perturbation theory, which VASP doesn't have for meta-GGAs. So each permittivity that is labelled r²SCAN+rVV10 has that functional's structure and forces, but PBEsol's optical part and Born charges on that structure. For fields of 1 MV/cm, the atoms are relaxed at fixed strain under the field's forces on their zero-field Born charges, with the symmetry that the field leaves. Gaps are on a finer mesh through Γ. A hybrid's is for the r²SCAN+rVV10 structure, as PBEsol's gap there plus the hybrid's change from it on a coarse mesh. The dielectric-dependent hybrid is PBE0 with its share of exact exchange set to 1 over PBEsol's mean optical permittivity there.", "definitions": "Permittivities are relative and at fixed strain, for one domain with classical ions at 0 K, and have no part from moving walls, hopping defects or carriers. a, b and c are the conventional axes of the ideal rutile structure, as this cell deforms them. Where it shears them, values along a, b and c are along the three perpendicular directions that lie nearest to them. A mean is a third of the trace. A numerical range is for every force constant being 0.1 eV/Å² stiffer or softer, and a permittivity is given as over a value where a direction that carries a dipole is too flat to resolve. The permittivity between two fields is the change in electric displacement over the change in field, each applied to the relaxed cell. An axis's soft mode is the lowest transverse vibration that gives at least a tenth of the ions' permittivity along it, or else the one that gives most. Where several give about a tenth, a slight change in the forces can change which that is. Even with no strain, a film's plane can split equal vibrations, and so their share. A negative frequency is an imaginary one. A polar distortion is one that allows a polarisation which the ions on their ideal sites wouldn't, and may be only a dopant's off-centring. Shifts are from the nearest ideal sites, less the anions' mean shift. Their polarisation has no part from the electrons, and includes that of the atoms that move around a dopant or vacancy, which isn't ferroelectricity. Space groups hold within 0.012 Å, and coordinations are Hoppe's effective ones. A cell's framework is the bonds of the cations on Ti's sites, up to 1.3 times each one's mean length. The cell counts as its phase while it keeps most of the ideal framework's bonds, gains few others, and keeps roughly its shape, so it may be tilted, distorted, or rebuilt around a dopant.", "known_errors": ["Against measurements, where the first method is judged by marks that were set beforehand. In these checks alone, a cell with any polar distortion counts as having a 1/ε of 0, since none of the measured crystals is ferroelectric.", "1/ε of rutile, anatase, SnO₂ and GeO₂ at room temperature, in r²SCAN+rVV10, PBEsol and the LDA: 7 values are off by a mean 27%, 31% and 21%, or with signs −23%, −31% and −19% (mark 20%). That misses.", "1/ε of rutile, titanates and BaZrO₃ under 50 K, in r²SCAN+rVV10, PBEsol and the LDA: 6 values are off by a mean 32%, 49% and 31%, or with signs −27%, −49% and −2.7% (mark 20%). That misses.", "1/ε between undoped oxides or their axes, in r²SCAN+rVV10, PBEsol and the LDA: 20 changes are off by 23%, 24% and 26% of their mean size (mark 50%); the sign is right in 20, 20 and 20 of 20 (mark 80%). That passes. Scored again afterwards, with each polar cell's own permittivity: 20 changes are off by 24%, 26% and 26% of their mean size; the sign is right in 20, 19 and 20 of 20.", "Anatase's soft mode under strain, with no measurement on strained rutile, in r²SCAN+rVV10, PBEsol and the LDA: 3 changes are off by 113%, 121% and 62% of their mean size (mark 50%); the sign is right in 3, 3 and 3 of 3 (mark 100%). That misses.", "SrTiO₃'s permittivity between ±1 MV/cm at room temperature, from a fit that is probably extrapolated, and which of two directions in rutile a field lowers more, in r²SCAN+rVV10, PBEsol and the LDA: 1 value is off by 39%, 54% and 17%, or with signs 39%, 54% and 17% (mark 30%); the sign is right in 1, 1 and 1 of 1 (mark 100%). That misses.", "Undoped oxides' soft modes at room temperature, in r²SCAN+rVV10, PBEsol and the LDA: 11 values are off by a mean 17%, 27% and 15%, or with signs −14%, −27% and −9% (mark 15%). That misses.", "Lattice constants from rutile to RuO₂, IrO₂ and SnO₂, in r²SCAN+rVV10, PBEsol and the LDA: 6 changes are off by 10%, 17% and 16% of their mean size (mark 20%); the sign is right in 6, 6 and 6 of 6 (mark 100%). That passes.", "Undoped oxides' lattice constants at room temperature, in r²SCAN+rVV10, PBEsol and the LDA: 12 values are off by a mean 0.2%, 0.3% and 1.2%, or with signs −0.2%, −0.3% and −1.2% (mark 0.5%). That passes.", "Undoped oxides' optical permittivity, which for the first method is PBEsol's on its structure, in r²SCAN+rVV10, PBEsol and the LDA: 7 values are off by a mean 15%, 16% and 15%, or with signs 15%, 16% and 15% (mark 10%). That misses.", "Undoped oxides' gaps, mostly optical ones, in HSE06, the dielectric-dependent hybrid, r²SCAN+rVV10, PBEsol and the LDA: 18 values are off by a mean 8%, 6%, 29%, 42% and 40%, or with signs −2.6%, 3.0%, −29%, −42% and −40% (mark 10%); 11 changes are off by 38%, 20%, 38%, 48% and 43% of their mean size (mark 50%); the sign is right in 10, 11, 10, 9 and 10 of 11 (mark 80%). That passes.", "Undoped rutile TiO₂ is much too soft here. Its permittivity in r²SCAN+rVV10 is about 270 along a and 440 along c, against a measured 90 and 167 at room temperature, and 115 and 251 at 4 K (Samara and Peercy). So it probably turns polar too readily with strain or dopants. In PBEsol even the stress-free crystal distorts, by its vibration at (½, ½, ¼), which the real one doesn't.", "A ferroelectric cell's permittivity is that of one frozen domain. So a dopant or strain that makes it more polar can lower it here, and yet raise it at room temperature, by bringing the Curie point nearer. No such permittivity has a check against measurements.", "A finer k-mesh moved a soft mode's force constant by up to 0.1 eV/Å² in rutile, anatase and SrTiO₃, which is about 3% of a permittivity of 100, and 30% of one of 1,000. Equivalent axes can differ by as much. Four cases were repeated whole on finer meshes, which moved their gaps by under 1%.", "In the first 63 repeats in Quantum ESPRESSO, with other potentials, PBEsol's 1/ε differed by a median 3%. Soft crystals differed more: KTaO₃'s permittivity was about 330 here and 2,500 there, and BaO's 109 and 75.", "The learned potential slightly favours polar forms. Of the first 135 cells that were searched again from another seed, two ended lower, by 1 and 4 meV per formula unit. "], "static_permittivity_normal_to_the_film": {"r²SCAN+rVV10": 342, "PBEsol": 780, "LDA": 268}, "static_permittivity_along_a_b_c": {"r²SCAN+rVV10": [243, 195, 339], "PBEsol": [388, 265, 770], "LDA": [190, 153, 271]}, "mean_static_permittivity": {"r²SCAN+rVV10": 259, "PBEsol": 474, "LDA": 205}, "principal_static_permittivities": {"r²SCAN+rVV10": [195, 232, 349], "PBEsol": [265, 345, 810], "LDA": [153, 184, 277]}, "optical_permittivity_along_a_b_c": {"PBEsol on the r²SCAN+rVV10 structure": [7.51, 7.39, 8.81], "PBEsol": [7.46, 7.35, 8.81], "LDA": [7.55, 7.43, 8.83]}, "normal to the film": {"static_permittivity's_numerical_range": {"r²SCAN+rVV10": [319, 367], "PBEsol": [670, 940], "LDA": [254, 283]}, "permittivity_between_fields_of_±1_MV_per_cm": {"r²SCAN+rVV10": 258, "PBEsol": 340, "LDA": 226}, "polarisation_gained_in_each_field_uC_per_cm2": {"r²SCAN+rVV10": [22.78, 22.78], "PBEsol": [30.01, 30.01], "LDA": [19.9, 19.9]}, "energy_stored_in_each_field_J_per_cm3": {"r²SCAN+rVV10": [9.96, 9.96], "PBEsol": [10.79, 10.79], "LDA": [9.11, 9.11]}}, "soft_mode_along_a_b_c_per_cm": {"r²SCAN+rVV10": [113, 131, 113], "PBEsol": [76, 111, 76], "LDA": [129, 146, 129]}, "its_share_of_the_ions'_permittivity": {"r²SCAN+rVV10": [0.65, 0.96, 0.46], "PBEsol": [0.37, 0.94, 0.85], "LDA": [0.7, 0.95, 0.37]}, "the_cell's_lowest_and_highest_optical_vibration_per_cm": {"PBEsol": [24, 806]}, "gap_eV": {"r²SCAN+rVV10": 2.23, "PBEsol": 1.87, "LDA": 1.85, "HSE06": 3.42, "dielectric-dependent hybrid": 3.02}, "dielectric-dependent_hybrid's_share_of_exact_exchange": 0.127, "space_group": {"r²SCAN+rVV10": "P2_1/c", "PBEsol": "P2_1/c", "LDA": "P2_1/c"}, "a_b_c_A": {"r²SCAN+rVV10": [4.596, 4.525, 2.956], "PBEsol": [4.602, 4.53, 2.945], "LDA": [4.565, 4.491, 2.925]}, "angles_deg": {"r²SCAN+rVV10": [90.0, 89.5, 90.0], "PBEsol": [90.0, 89.5, 90.0], "LDA": [90.0, 89.5, 90.0]}, "volume_per_formula_unit_A3": {"r²SCAN+rVV10": 30.74, "PBEsol": 30.7, "LDA": 29.98}, "mean_polar_shift_of_Ti_along_a_b_c_A": {"r²SCAN+rVV10": [0.0, 0.0, 0.0], "PBEsol": [0.0, 0.0, 0.0], "LDA": [0.0, 0.0, 0.0]}, "as_a_film": {"normal_along_a_b_c": [0.54, 0.0, 0.84], "electrode's_a_c_A": {"r²SCAN+rVV10": [4.466, 3.106], "PBEsol": [4.466, 3.094], "LDA": [4.43, 3.077]}, "strain_of_a_c_that_sets_the_plane_percent": {"r²SCAN+rVV10": [-1.29, 2.63], "PBEsol": [-1.38, 2.63], "LDA": [-1.33, 2.71]}, "mean_stress_in_the_plane_GPa": {"r²SCAN+rVV10": -2.6, "PBEsol": -2.7, "LDA": -2.7}, "energy_over_the_stress-free_cell_meV_per_formula_unit": {"r²SCAN+rVV10": 3.8, "PBEsol": 4.4, "LDA": 3.7}}, "what_explains_them_in_r²SCAN+rVV10": {"by_element": {"Ti": {"mean_bond_A": 1.95, "shortest_bond_A": 1.942, "coordination": 6.0, "largest_shift_A": 0.0, "mean_PBEsol_born_charge_along_a_b_c_e": [6.41, 6.26, 7.62]}, "O": {"largest_shift_A": 0.03, "mean_PBEsol_born_charge_along_a_b_c_e": [-3.21, -3.13, -3.81]}}, "framework's_bonds": {"ideal": 48, "lost": 0, "new": 0}, "valence_edge": {"over_the_mean_potential_at_the_oxygen_cores_eV": 122.79, "elements'_shares": {"O": 0.97}}, "conduction_edge": {"over_the_mean_potential_at_the_oxygen_cores_eV": 125.02, "elements'_shares": {"Ti": 0.96}}}, "changes": {"from": "rutile TiO₂, as a (101) film at 0% biaxial strain", "1000 over the static permittivity normal to the film": {"r²SCAN+rVV10": 0.3, "PBEsol": -0.1, "LDA": 0.3, "methods_agree_on_the_sign": "too close to tell"}, "1000 over the mean static permittivity": {"r²SCAN+rVV10": 0.8, "PBEsol": 0.0, "LDA": 0.8, "methods_agree_on_the_sign": "too close to tell"}, "the permittivity between fields of ±1 MV/cm normal to the film": {"r²SCAN+rVV10": -15.0, "PBEsol": -26.0, "LDA": -12.0, "methods_agree_on_the_sign": "yes"}, "the gap, in eV": {"r²SCAN+rVV10": 0.02, "PBEsol": 0.0, "LDA": 0.01, "HSE06": 0.02, "dielectric-dependent hybrid": 0.02, "methods_agree_on_the_sign": "too close to tell"}}, "r²SCAN+rVV10_structure": {"cell_A": [[4.595, 4.525, -0.073], [4.595, -4.525, -0.073], [-4.736, 0.0, -5.839]], "fractional_positions": {"Ti": "0.3750 0.8750 0.7500; 0.1250 0.6250 0.2500; 0.8750 0.3750 0.7500; 0.2500 0.2500 0.5000; 0.6250 0.1250 0.2500; 0.0000 0.0000 0.0000; 0.7500 0.7500 0.5000; 0.5000 0.5000 0.0000", "O": "0.3788 0.1788 0.7494; 0.3712 0.5712 0.7506; 0.0538 0.7538 0.4994; 0.4462 0.7462 0.5006; 0.1212 0.3212 0.2506; 0.1288 0.9288 0.2494; 0.1962 0.4962 0.0006; 0.8712 0.0712 0.7506; 0.8788 0.6788 0.7494; 0.5538 0.2538 0.4994; 0.9462 0.2462 0.5006; 0.6288 0.4288 0.2494; 0.3038 0.0038 0.9994; 0.6962 0.9962 0.0006; 0.6212 0.8212 0.2506; 0.8038 0.5038 0.9994"}}, "notes_on_the_results": {"doubts": ["The functionals differ more than twofold on the static permittivity normal to the film."]}, "run_times": ["a search with the learned potential PET-MAD, 3 runs (12 to 24 atoms): 31 to 124 s each on 16 vCPUs (AMD EPYC).", "PBEsol relaxation in VASP, 7 runs (12 to 24 atoms): 276 to 577 s each on 16 vCPUs (AMD EPYC, Intel Xeon).", "PBEsol forces on displaced atoms in VASP, 10 runs (24 atoms): 512 to 931 s each on 16 vCPUs (AMD EPYC, Intel Xeon).", "r²SCAN+rVV10 relaxation in VASP, 3 runs (12 to 24 atoms): 876 to 1,492 s each on 16 vCPUs (AMD EPYC).", "PBEsol permittivity and Born charges by perturbation theory in VASP, 3 runs (24 atoms): 914 to 1,226 s each on 16 vCPUs (AMD EPYC).", "r²SCAN+rVV10 forces on displaced atoms in VASP, 5 runs (24 atoms): 730 to 1,060 s each on 16 vCPUs (AMD EPYC, Intel Xeon).", "r²SCAN+rVV10 relaxation under constant forces in VASP, 2 runs (24 atoms): 818 to 1,771 s each on 16 vCPUs (Intel Xeon).", "r²SCAN+rVV10 levels on a fine mesh in VASP (24 atoms): 704 s on 16 vCPUs (AMD EPYC).", "PBEsol relaxation under constant forces in VASP (24 atoms): 705 s on 16 vCPUs (AMD EPYC).", "PBEsol levels on a fine mesh in VASP, 3 runs (24 atoms): 193 to 295 s each on 16 vCPUs (AMD EPYC).", "LDA relaxation in VASP, 3 runs (12 to 24 atoms): 237 to 877 s each on 16 vCPUs (AMD EPYC, Intel Xeon).", "LDA forces on displaced atoms in VASP, 2 runs (24 atoms): 286 to 756 s each on 16 vCPUs (AMD EPYC, Intel Xeon).", "LDA permittivity and Born charges by perturbation theory in VASP (24 atoms): 694 s on 16 vCPUs (AMD EPYC).", "LDA relaxation under constant forces in VASP (24 atoms): 310 s on 16 vCPUs (AMD EPYC).", "LDA levels on a fine mesh in VASP (24 atoms): 260 s on 16 vCPUs (AMD EPYC).", "HSE06 single point in VASP, 2 runs (24 atoms): 522 to 667 s each on 32 vCPUs (AMD EPYC).", "dielectric-dependent hybrid single point in VASP (24 atoms): 589 s on 32 vCPUs (Intel Xeon)."]}